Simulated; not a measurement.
{"formula": "Li4Ga3Si3O12Cl", "space_group": "P-43n", "property": "Pockels effect", "method": {"name": "r²SCAN perturbation theory for χ⁽²⁾, the Raman tensors, the Born charges and the vibrations at Γ, in a clamped cell at 0 K and at low optical frequency", "program": "The DFT code, with our own scripts for combining those by Veithen, Gonze and Ghosez's formula", "known_error": "In our tests on ten bulk crystals with gaps over 1.5 eV in r²SCAN, a main entry was typically 16% from the measured one and 0.6 to 1.3 times it, but three or four times off against films of AlN and GaN, and other entries were rougher."}, "notes": ["r is in Voigt's notation, with x, y and z along a, b and c. Symmetry gives the entries that aren't listed, and all change sign in the inverted crystal.", "Each largest value is over all polarisations of the light and directions of the field. The field's sense, which isn't given, is the one that makes r positive, and its parts' signs follow that.", "A field E changes the refractive index n by −n³rE/2.", "A direction in square brackets is a lattice vector's.", "The remaining notes are on the crystal's structure and ground state.", "The gap in r²SCAN is typically 20 to 30% too narrow, by our tests."], "values": {"largest_r_pm_per_V": 0.73, "largest_n3r_pm_per_V": 2.93, "largest_n3r_over_the_permittivity_along_the_field_pm_per_V": 0.54, "of_the_largest_r": {"light_polarised": "along [111]", "field": "along [111]", "electrons_part_pm_per_V": 0.47, "ions_part_pm_per_V": 0.27, "clamped_permittivity_along_the_field": 5.39, "vibrations_that_give_most": [{"frequency_cm-1": 290, "part_pm_per_V": 0.32, "kinetic_energy": "50% on O, 31% on Li and 14% on Ga"}, {"frequency_cm-1": 234, "part_pm_per_V": 0.19, "kinetic_energy": "64% on O and 27% on Ga"}]}, "r_pm_per_V": {"r41": -0.64}, "electrons_parts_pm_per_V": {"r41": -0.41}, "ions_parts_pm_per_V": {"r41": -0.23}, "refractive_index": 1.586}, "structure": {"cell": {"a": 8.495}, "sites": [["Li", "8e", 0.171, 0.171, 0.171], ["Ga", "6c", 0.25, 0.5, 0], ["Si", "6d", 0.25, 0, 0.5], ["O", "24i", 0.0998, 0.3739, 0.6453], ["Cl", "2a", 0, 0, 0]], "relaxed_in": "r²SCAN", "starting_structure": "a calculated one from the Materials Project"}, "ground_state": {"method": "r²SCAN", "program": "dft", "energy_above_hull_meV_per_atom": 5, "magnetic_order": "none"}, "notes_on_the_results": {"notes": ["The electrons' response keeps r²SCAN's own gap, which is about 5.2 eV on its k-mesh, though a mesh can miss the band edges. The cell is clamped, as above its acoustic resonances, so the part that a piezoelectric strain adds is left out.", "The product n³r is largest for about the same light and field as r.", "The ratio of n³r to the clamped permittivity along the field is largest for about the same light and field as r."]}, "run_times": {"this_property": ["r²SCAN DFPT Raman tensors and χ⁽²⁾ with their ground state (46 atoms, 2×2×2 k-mesh, 3×3×3 k-mesh for the density and further k-points of its own for the field's response): 58 s on 16 vCPUs (AMD EPYC).", "r²SCAN DFPT Γ-point phonons, permittivity and Born charges with their ground state (46 atoms, 3×3×3 k-mesh, further k-points of its own for the field's response): 4.3 min on 4 vCPUs (Intel Xeon 6975P-C).", "Together these used 33 vCPU-minutes."]}}